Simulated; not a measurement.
{"formula": "La8Pd5Pt", "space_group": "I-4", "property": "electric field gradients and quadrupole couplings", "method": {"name": "r²SCAN", "program": "our DFT code", "known_error": "These runs use's own PAW data, which differ from the ground state's."}, "notes": ["The gradients are for atoms at rest. Vzz is the tensor's principal value of largest size. A coupling is the size of eQVzz/h, for the isotope's tabulated quadrupole moment Q (Stone, IAEA, INDC(NDS)-0833, 2021). A site's number counts its element's sites in the structure's order.", "Spin–orbit coupling is left out, which can move the gradients at and beside Pt. In our tests it moved some heavy elements' by next to nothing, and Bi's in Bi₂Se₃ by over half.", "We haven't compared a gradient at Pt with measurement, so the known error doesn't cover it."], "caution": "Some of these results are doubtful; see the notes after them.", "structure": {"cell": {"a": 9.18, "c": 9.202}, "sites": [["La", "8g", 0.0535, 0.3085, 0.9339], ["La", "8g", 0.0581, 0.1969, 0.3194], ["Pd", "2a", 0, 0, 0], ["Pd", "8g", 0.1221, 0.2491, 0.6279], ["Pt", "2c", 0, 0.5, 0.25]], "relaxed_in": "r²SCAN", "starting_structure": "a calculated one from the Alexandria database"}, "values": {"sites": {"La1": {"Vzz_1e21_V_per_m2": -4.77, "asymmetry": 0.36, "isotope": "139La", "quadrupole_coupling_size_MHz": 23.8, "highest_NQR_line_MHz": 5.02}, "La2": {"Vzz_1e21_V_per_m2": -4.31, "asymmetry": 0.3, "isotope": "139La", "quadrupole_coupling_size_MHz": 21.5, "highest_NQR_line_MHz": 4.56}, "Pd1": {"Vzz_1e21_V_per_m2": -13.5, "asymmetry": 0.0, "isotope": "105Pd", "quadrupole_coupling_size_MHz": 215, "highest_NQR_line_MHz": 64.6}, "Pd2": {"Vzz_1e21_V_per_m2": -14.4, "asymmetry": 0.04, "isotope": "105Pd", "quadrupole_coupling_size_MHz": 230, "highest_NQR_line_MHz": 68.9}, "Pt": {"Vzz_1e21_V_per_m2": -42.7, "asymmetry": 0.0, "Vzz_axis": "along c"}}}, "ground_state": {"method": "r²SCAN", "program": "our DFT code", "energy_above_hull_meV_per_atom": 28, "magnetic_order": "none"}, "notes_on_the_results": {"notes": ["By Löwdin's projections in our DFT code, Pt's d orbitals hold 8.95 electrons, and dxy + dx²−y² − (dxz + dyz)/2 − dz² is −0.06, with z along the axis of Vzz. These counts move charge from anions to cations, so they compare only between sites with like neighbours, and to about 0.03 electron. A positive imbalance makes Vzz more positive, but uneven p orbitals, which aren't counted, often outweigh it.", "The gradient at Pd1, Pd2 and Pt is what is left of large parts that cancel. In our repeats of gradients over 0.3 × 10²¹ V/m² that passed our other checks, our DFT code's and VASP's sizes differed by over a quarter at 3 of 36 sites of Pd.", "At La1, La2, Pd1 and Pd2, a coarser mesh of k-points may change the gradient by up to a quarter, or by 0.04 × 10²¹ V/m² where it is small."]}, "run_times": {"this_property": ["Our DFT code, r²SCAN single point with electric field gradients (14 atoms, 500 k-points): 3.0 min on 4 vCPUs (Intel Xeon).", "Our DFT code, r²SCAN single point with electric field gradients on a coarser k-mesh as a check (14 atoms, 256 k-points): 1.7 min on 4 vCPUs (Intel Xeon).", "Our DFT code, r²SCAN single point (14 atoms, 256 k-points): 36 s on 16 vCPUs (AMD EPYC).", "Together these used 29 vCPU-minutes."]}}